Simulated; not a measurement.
{"formula": "Ba2CoTaO6", "space_group": "Immm", "property": "lattice thermal conductivity", "of": {"temperature_K": 300}, "method": {"name": "harmonic phonons by finite displacements in r²SCAN+U", "program": "Our DFT code for the forces and phonopy 4.13 for the interpolation, with our own scripts for the force constants and sums", "known_error": "In our tests of r²SCAN, 11 of 136 crystals with a measured structure had an imaginary mode, and in 7 crystals whose lowest mode was at 20i to 73i cm⁻¹, VASP's lay within 9 cm⁻¹ of it."}, "notes": ["Its magnetic state has less symmetry than its space group, as has any distortion that comes with it, which can split modes, and where it makes two kinds of one named point, the softer is listed.", "Wavevectors q are in the reciprocal axes of the conventional cell.", "The values leave out spin–orbit coupling.", "The remaining notes are on the crystal's structure and ground state.", "In our tests on oxides, the gap in r²SCAN with a U missed measured ones by 0.5 eV on average, and was about as often too wide as too narrow.", "r²SCAN+U can choose the wrong magnetic order, or give one to a crystal that really has none.", "With a U, an order of the d orbitals can distort a crystal far more than it really does."], "caution": "Some of these results are doubtful; see the notes after them.", "structure": {"cell": {"a": 5.661, "b": 5.711, "c": 8.184}, "sites": [["Ba", "4i", 0, 0, 0.2491], ["Co", "2b", 0, 0.5, 0.5], ["Ta", "2d", 0.5, 0, 0.5], ["O", "4j", 0.5, 0, 0.257], ["O", "8n", 0.25, 0.2524, 0]], "relaxed_in": "r²SCAN+U (U = 2.3 eV on Co)", "starting_structure": "a calculated one from the Open Quantum Materials Database"}, "values": {"conductivity_W_per_m_K": null}, "ground_state": {"method": "r²SCAN+U", "program": "our DFT code", "energy_above_hull_meV_per_atom": 32, "magnetic_order": "antiferromagnetic", "kind_of_order_is_decided_in_this_method": false}, "notes_on_the_results": {"notes": ["No conductivity was calculated, since the Boltzmann equation needs every phonon to be real.", "There are imaginary modes at 4 of the 6 wavevectors that were calculated. The lowest calculated mode is 530i cm⁻¹ at q = (1/2, 0, 1/2). It has 94% of its kinetic energy on O. O moves furthest. So the crystal, as calculated, would distort at 0 K.", "In a magnet with a gap, an imaginary mode of over half the spectrum's highest frequency may mean that the electrons' calculated state is itself unstable, or nearly so, to another order of charges or orbitals. Its size may then be far off, and it needn't show that the real crystal distorts.", "Its d or f orbitals are ordered, and how its modes split depends on which of their states the search found.", "The remaining notes are on the crystal's structure and ground state.", "The crystal's structure is within 0.1 Å of space group I4/mmm.", "The crystal's relaxation began in space group I4/mmm with 10 atoms in the primitive cell, and didn't keep that symmetry.", "The crystal lies 32 meV per atom above another structure of this formula, one built by analogy with a form of Ba₂CrTaO₆, in space group P6_3/mmc."]}, "run_times": {"this_property": ["Our DFT code, r²SCAN+U single point, 85 runs (spin-polarised): from 26 s (20 atoms, 96 k-points) to 4.3 min (40 atoms, 48 k-points) on 16 vCPUs, summing to 2.3 h.", "Our DFT code, PBEsol+U single point, 4 runs (20 atoms, spin-polarised): from 8 s (24 k-points, light settings) to 18 s (32 k-points) on 4 vCPUs (Intel Xeon), summing to 54 s.", "Our DFT code, PBEsol+U single point (20 atoms, 192 k-points, spin-polarised): 14 s on 16 vCPUs (AMD EPYC).", "Our DFT code, PBEsol+U search for the lowest filling of the orbitals, 2 runs (20 atoms, 15 k-points, spin-polarised, light settings): 8 to 72 s each on 4 vCPUs (Intel Xeon).", "Our DFT code, PBEsol+U relaxation, 2 runs (20 atoms, spin-polarised): 31 s (160 k-points, 2 steps) and 38 s (72 k-points, 7 steps) on 16 vCPUs (Intel Xeon).", "Our DFT code, PBEsol+U single point with band energies, 3 runs (20 atoms, 160 k-points, spin-polarised): from 16 s (bands at 20 k-points) to 28 s (bands at 154 k-points) on 16 vCPUs (AMD EPYC), summing to 65 s.", "Our DFT code, PBEsol+U DFPT permittivity and Born charges with their ground state (20 atoms, 98 k-points, further k-points of its own for the field's response, spin-polarised): 9.6 min on 16 vCPUs (Intel Xeon).", "phonopy, phonon spectrum and thermal properties from given force constants (10 atoms): 6 s on 4 vCPUs (AMD EPYC).", "phonopy, phonon density of states from given force constants (10 atoms): 3 s on 4 vCPUs (AMD EPYC).", "Together these used 40 vCPU-hours."]}}